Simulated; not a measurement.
{"material": "amorphous Ga₀.₈La₀.₂O₁.₅ on 4H-SiC", "family": "amorphous insulators on GaN and silicon carbide", "design": {"channel": "4H-SiC", "host": "Ga", "guest": "La", "share": 0.2, "nitrogen": 0}, "what": "one periodic stack of amorphous Ga₀.₈La₀.₂O₁.₅ and 4H-SiC(0001), with two interfaces", "formula": "Ga35La9C120H24O78Si120", "method": "Quenched from the melt with the learned potential PET-MAD, and partly relaxed in r²SCAN with the channel's inner planes held. The barriers use this stack's line-up, HSE06 edges for the channel, and dielectric-dependent PBE0 edges for the vibrating glass. The channel is two mirrored halves, whose backs are capped with hydrogen and face each other across a gap.", "check_against_measurements": {"summary": "Barriers for holes were compared with 18 photoemission values from three groups, mostly of simple oxides on GaN. A change of insulator within one group's values was 0.63 eV off, against 1.03 eV for predicting no change, but among the metal oxides alone it was hardly better than predicting no change. Barriers for electrons failed the same check (1.6 eV off, no better than no change), and oxynitrides, the interface's own dipole and the other properties are unchecked.", "properties": {"barrier for holes": {"bar": "missed, with an error in a change of 0.63 eV, where 0.5 was allowed and predicting no change gives 1.03", "least_change_taken_as_resolved": "0.65 eV"}}, "failed": {"barrier for electrons": "an error in a change of 1.63 eV, against a bar of 0.50 and 1.60 for predicting no change"}}, "known_limit": "Against 12 measured cases on GaN and SiC, ten of this method's conduction edges were within about 0.8 eV, as often high as low. MgO's was about 3 eV too low, and that of an oxide of Al and Ti 1.5 eV too high. So a change in the barrier for electrons between insulators was no better than predicting none.", "caveats": ["By our own rule, a cell is partly crystallised if its cations' strongest Bragg peak is over half a perfect crystal's. Glassy ones have 0.15 to 0.4 of it, and some lie between.", "The hybrid's gaps of these glasses can miss those of real films by about 2 eV either way. Silica's is 9.9 eV against a measured 8.9 (Afanas'ev and Stesmans, 2000), and MgO's barriers on GaN are 2.3 eV for holes and 0.1 for electrons, against a measured 1.2 and 2.8 (Supardan and colleagues, 2019)."], "quench_ps": 13.8, "partly_crystallised": false, "strongest_bragg_peak_of_the_cations": 0.204, "barriers_ev": {"electrons": -0.155, "holes": 2.072}, "r2scan_gap_at_one_k_point_ev": 2.701, "largest_force_left_ev_angstrom": 0.077, "structure_from_learned_potential": {"lattice_angstrom": [[9.228, 5.328, 0.0], [-9.228, 5.328, 0.0], [0.0, 0.0, 46.06]], "sites_fractional": [["Si", 0.9972, 0.4983, 0.5933], ["Si", 0.1624, 0.8318, 0.5948], ["Si", 0.995, 0.0025, 0.5967], ["Si", 0.1663, 0.3335, 0.594], ["Si", 0.3294, 0.6661, 0.5935], ["Si", 0.331, 0.1636, 0.5972], ["Si", 0.4962, 0.5013, 0.5947], ["Si", 0.6655, 0.8359, 0.5933], ["Si", 0.4943, 0.9952, 0.5949], ["Si", 0.6685, 0.3408, 0.5968], ["Si", 0.83, 0.6681, 0.5958], ["Si", 0.83, 0.1669, 0.593], ["C", 0.1633, 0.6659, 0.5807], ["C", 0.33, 0.9981, 0.5815], ["C", 0.1648, 0.1656, 0.5824], ["C", 0.3305, 0.4999, 0.5806], ["C", 0.4975, 0.8319, 0.5807], ["C", 0.4983, 0.3337, 0.5827], ["C", 0.6646, 0.6676, 0.5813], ["C", 0.8311, 0.001, 0.5806], ["C", 0.662, 0.1683, 0.5823], ["C", 0.8327, 0.5031, 0.5815], ["C", 0.9964, 0.8355, 0.5824], ["C", 0.9986, 0.3327, 0.5805], ["Si", 0.166, 0.6667, 0.5399], ["Si", 0.3327, 0.9999, 0.5406], ["Si", 0.1664, 0.166, 0.5409], ["Si", 0.3329, 0.4997, 0.5399], ["Si", 0.4995, 0.8331, 0.5399], ["Si", 0.4996, 0.333, 0.5411], ["Si", 0.6665, 0.6667, 0.5403], ["Si", 0.8334, 0.0, 0.5399], ["Si", 0.6652, 0.1672, 0.5407], ["Si", 0.8328, 0.5006, 0.5404], ["Si", 0.9993, 0.834, 0.5409], ["Si", 1.0, 0.3332, 0.5398], ["C", 0.1667, 0.5, 0.5268], ["C", 0.3333, 0.8333, 0.5268], ["C", 0.1667, 1.0, 0.5268], ["C", 0.3333, 0.3333, 0.5268], ["C", 0.5, 0.6667, 0.5268], ["C", 0.5, 0.1667, 0.5268], ["C", 0.6667, 0.5, 0.5268], ["C", 0.8333, 0.8333, 0.5268], ["C", 0.6667, 1.0, 0.5268], ["C", 0.8333, 0.3333, 0.5268], ["C", 0.0, 0.6667, 0.5268], ["C", 0.0, 0.1667, 0.5268], ["Si", 0.1667, 0.5, 0.4856], ["Si", 0.3333, 0.8333, 0.4856], ["Si", 0.1667, 1.0, 0.4856], ["Si", 0.3333, 0.3333, 0.4856], ["Si", 0.5, 0.6667, 0.4856], ["Si", 0.5, 0.1667, 0.4856], ["Si", 0.6667, 0.5, 0.4856], ["Si", 0.8333, 0.8333, 0.4856], ["Si", 0.6667, 1.0, 0.4856], ["Si", 0.8333, 0.3333, 0.4856], ["Si", 0.0, 0.6667, 0.4856], ["Si", 0.0, 0.1667, 0.4856], ["C", 0.1667, 0.6667, 0.4719], ["C", 0.3333, 0.0, 0.4719], ["C", 0.1667, 0.1667, 0.4719], ["C", 0.3333, 0.5, 0.4719], ["C", 0.5, 0.8333, 0.4719], ["C", 0.5, 0.3333, 0.4719], ["C", 0.6667, 0.6667, 0.4719], ["C", 0.8333, 0.0, 0.4719], ["C", 0.6667, 0.1667, 0.4719], ["C", 0.8333, 0.5, 0.4719], ["C", 0.0, 0.8333, 0.4719], ["C", 0.0, 0.3333, 0.4719], ["Si", 0.1667, 0.6667, 0.431], ["Si", 0.3333, 0.0, 0.431], ["Si", 0.1667, 0.1667, 0.431], ["Si", 0.3333, 0.5, 0.431], ["Si", 0.5, 0.8333, 0.431], ["Si", 0.5, 0.3333, 0.431], ["Si", 0.6667, 0.6667, 0.431], ["Si", 0.8333, 0.0, 0.431], ["Si", 0.6667, 0.1667, 0.431], ["Si", 0.8333, 0.5, 0.431], ["Si", 0.0, 0.8333, 0.431], ["Si", 0.0, 0.3333, 0.431], ["C", 1.0, 0.5, 0.4174], ["C", 0.1667, 0.8333, 0.4174], ["C", 0.0, 0.0, 0.4174], ["C", 0.1667, 0.3333, 0.4174], ["C", 0.3333, 0.6667, 0.4174], ["C", 0.3333, 0.1667, 0.4174], ["C", 0.5, 0.5, 0.4174], ["C", 0.6667, 0.8333, 0.4174], ["C", 0.5, 1.0, 0.4174], ["C", 0.6667, 0.3333, 0.4174], ["C", 0.8333, 0.6667, 0.4174], ["C", 0.8333, 0.1667, 0.4174], ["Si", 1.0, 0.5, 0.3763], ["Si", 0.1667, 0.8333, 0.3763], ["Si", 0.0, 0.0, 0.3763], ["Si", 0.1667, 0.3333, 0.3763], ["Si", 0.3333, 0.6667, 0.3763], ["Si", 0.3333, 0.1667, 0.3763], ["Si", 0.5, 0.5, 0.3763], ["Si", 0.6667, 0.8333, 0.3763], ["Si", 0.5, 1.0, 0.3763], ["Si", 0.6667, 0.3333, 0.3763], ["Si", 0.8333, 0.6667, 0.3763], ["Si", 0.8333, 0.1667, 0.3763], ["C", 0.1667, 0.6667, 0.3626], ["C", 0.3333, 0.0, 0.3626], ["C", 0.1667, 0.1667, 0.3626], ["C", 0.3333, 0.5, 0.3626], ["C", 0.5, 0.8333, 0.3626], ["C", 0.5, 0.3333, 0.3626], ["C", 0.6667, 0.6667, 0.3626], ["C", 0.8333, 0.0, 0.3626], ["C", 0.6667, 0.1667, 0.3626], ["C", 0.8333, 0.5, 0.3626], ["C", 0.0, 0.8333, 0.3626], ["C", 0.0, 0.3333, 0.3626], ["H", 0.1667, 0.6667, 0.3394], ["H", 0.3333, 0.0, 0.3394], ["H", 0.1667, 0.1667, 0.3394], ["H", 0.3333, 0.5, 0.3394], ["H", 0.5, 0.8333, 0.3394], ["H", 0.5, 0.3333, 0.3394], ["H", 0.6667, 0.6667, 0.3394], ["H", 0.8333, 0.0, 0.3394], ["H", 0.6667, 0.1667, 0.3394], ["H", 0.8333, 0.5, 0.3394], ["H", 0.0, 0.8333, 0.3394], ["H", 0.0, 0.3333, 0.3394], ["Si", 0.9993, 0.4991, 0.9987], ["Si", 0.1685, 0.8356, 0.9986], ["Si", 0.0025, 0.0001, 0.0011], ["Si", 0.1621, 0.3326, 0.0003], ["Si", 0.3351, 0.6667, 0.999], ["Si", 0.3349, 0.1705, 0.0007], ["Si", 0.5007, 0.5018, 0.0007], ["Si", 0.6697, 0.836, 0.0009], ["Si", 0.5004, 0.0027, 0.0003], ["Si", 0.6674, 0.3348, 0.9997], ["Si", 0.8336, 0.6668, 0.9989], ["Si", 0.8377, 0.1684, 0.0005], ["C", 0.168, 0.6681, 0.012], ["C", 0.334, 0.0021, 0.0135], ["C", 0.1666, 0.1676, 0.014], ["C", 0.3322, 0.4995, 0.0131], ["C", 0.5013, 0.8347, 0.0133], ["C", 0.5014, 0.3352, 0.014], ["C", 0.6681, 0.6689, 0.0135], ["C", 0.8358, 0.0008, 0.0138], ["C", 0.669, 0.1684, 0.0129], ["C", 0.8337, 0.5014, 0.0131], ["C", 0.0006, 0.8326, 0.013], ["C", 0.999, 0.3345, 0.0144], ["Si", 0.1668, 0.667, 0.0538], ["Si", 0.3332, 0.0001, 0.0546], ["Si", 0.1666, 0.1668, 0.0549], ["Si", 0.3329, 0.5, 0.0545], ["Si", 0.4999, 0.8333, 0.0546], ["Si", 0.5003, 0.3336, 0.0548], ["Si", 0.667, 0.667, 0.0547], ["Si", 0.8339, 0.0001, 0.055], ["Si", 0.6672, 0.1674, 0.0545], ["Si", 0.8335, 0.5003, 0.0542], ["Si", 0.0001, 0.8328, 0.0544], ["Si", 0.9997, 0.3338, 0.0549], ["C", 0.1667, 0.5, 0.0682], ["C", 0.3333, 0.8333, 0.0682], ["C", 0.1667, 1.0, 0.0682], ["C", 0.3333, 0.3333, 0.0682], ["C", 0.5, 0.6667, 0.0682], ["C", 0.5, 0.1667, 0.0682], ["C", 0.6667, 0.5, 0.0682], ["C", 0.8333, 0.8333, 0.0682], ["C", 0.6667, 1.0, 0.0682], ["C", 0.8333, 0.3333, 0.0682], ["C", 0.0, 0.6667, 0.0682], ["C", 0.0, 0.1667, 0.0682], ["Si", 0.1667, 0.5, 0.1093], ["Si", 0.3333, 0.8333, 0.1093], ["Si", 0.1667, 1.0, 0.1093], ["Si", 0.3333, 0.3333, 0.1093], ["Si", 0.5, 0.6667, 0.1093], ["Si", 0.5, 0.1667, 0.1093], ["Si", 0.6667, 0.5, 0.1093], ["Si", 0.8333, 0.8333, 0.1093], ["Si", 0.6667, 1.0, 0.1093], ["Si", 0.8333, 0.3333, 0.1093], ["Si", 0.0, 0.6667, 0.1093], ["Si", 0.0, 0.1667, 0.1093], ["C", 0.1667, 0.6667, 0.123], ["C", 0.3333, 0.0, 0.123], ["C", 0.1667, 0.1667, 0.123], ["C", 0.3333, 0.5, 0.123], ["C", 0.5, 0.8333, 0.123], ["C", 0.5, 0.3333, 0.123], ["C", 0.6667, 0.6667, 0.123], ["C", 0.8333, 0.0, 0.123], ["C", 0.6667, 0.1667, 0.123], ["C", 0.8333, 0.5, 0.123], ["C", 0.0, 0.8333, 0.123], ["C", 0.0, 0.3333, 0.123], ["Si", 0.1667, 0.6667, 0.164], ["Si", 0.3333, 0.0, 0.164], ["Si", 0.1667, 0.1667, 0.164], ["Si", 0.3333, 0.5, 0.164], ["Si", 0.5, 0.8333, 0.164], ["Si", 0.5, 0.3333, 0.164], ["Si", 0.6667, 0.6667, 0.164], ["Si", 0.8333, 0.0, 0.164], ["Si", 0.6667, 0.1667, 0.164], ["Si", 0.8333, 0.5, 0.164], ["Si", 0.0, 0.8333, 0.164], ["Si", 0.0, 0.3333, 0.164], ["C", 1.0, 0.5, 0.1775], ["C", 0.1667, 0.8333, 0.1775], ["C", 0.0, 0.0, 0.1775], ["C", 0.1667, 0.3333, 0.1775], ["C", 0.3333, 0.6667, 0.1775], ["C", 0.3333, 0.1667, 0.1775], ["C", 0.5, 0.5, 0.1775], ["C", 0.6667, 0.8333, 0.1775], ["C", 0.5, 1.0, 0.1775], ["C", 0.6667, 0.3333, 0.1775], ["C", 0.8333, 0.6667, 0.1775], ["C", 0.8333, 0.1667, 0.1775], ["Si", 1.0, 0.5, 0.2187], ["Si", 0.1667, 0.8333, 0.2187], ["Si", 0.0, 0.0, 0.2187], ["Si", 0.1667, 0.3333, 0.2187], ["Si", 0.3333, 0.6667, 0.2187], ["Si", 0.3333, 0.1667, 0.2187], ["Si", 0.5, 0.5, 0.2187], ["Si", 0.6667, 0.8333, 0.2187], ["Si", 0.5, 1.0, 0.2187], ["Si", 0.6667, 0.3333, 0.2187], ["Si", 0.8333, 0.6667, 0.2187], ["Si", 0.8333, 0.1667, 0.2187], ["C", 0.1667, 0.6667, 0.2324], ["C", 0.3333, 0.0, 0.2324], ["C", 0.1667, 0.1667, 0.2324], ["C", 0.3333, 0.5, 0.2324], ["C", 0.5, 0.8333, 0.2324], ["C", 0.5, 0.3333, 0.2324], ["C", 0.6667, 0.6667, 0.2324], ["C", 0.8333, 0.0, 0.2324], ["C", 0.6667, 0.1667, 0.2324], ["C", 0.8333, 0.5, 0.2324], ["C", 0.0, 0.8333, 0.2324], ["C", 0.0, 0.3333, 0.2324], ["H", 0.1667, 0.6667, 0.2556], ["H", 0.3333, 0.0, 0.2556], ["H", 0.1667, 0.1667, 0.2556], ["H", 0.3333, 0.5, 0.2556], ["H", 0.5, 0.8333, 0.2556], ["H", 0.5, 0.3333, 0.2556], ["H", 0.6667, 0.6667, 0.2556], ["H", 0.8333, 0.0, 0.2556], ["H", 0.6667, 0.1667, 0.2556], ["H", 0.8333, 0.5, 0.2556], ["H", 0.0, 0.8333, 0.2556], ["H", 0.0, 0.3333, 0.2556], ["Ga", 0.2249, 0.1398, 0.7833], ["O", 0.3482, 0.387, 0.6874], ["O", 0.6845, 0.361, 0.6324], ["Ga", 0.4553, 0.8202, 0.6581], ["Ga", 0.9925, 0.3497, 0.9402], ["Ga", 0.0361, 0.9091, 0.8295], ["La", 0.2258, 0.5116, 0.8666], ["O", 0.387, 0.9201, 0.8064], ["O", 0.548, 0.1304, 0.719], ["O", 0.8818, 0.8347, 0.7486], ["La", 0.3196, 0.3722, 0.9294], ["O", 0.7231, 0.129, 0.804], ["O", 0.3824, 0.2707, 0.8033], ["O", 0.7376, 0.597, 0.8619], ["La", 0.0871, 0.9337, 0.6712], ["O", 0.1703, 0.8514, 0.9632], ["O", 0.8379, 0.4396, 0.822], ["La", 0.7871, 0.9644, 0.7835], ["O", 0.8168, 0.867, 0.6794], ["O", 0.4942, 0.5741, 0.8407], ["Ga", 0.9594, 0.1743, 0.714], ["Ga", 0.4113, 0.8103, 0.7787], ["O", 0.9779, 0.0051, 0.6322], ["Ga", 0.8771, 0.2816, 0.8197], ["O", 0.3411, 0.3267, 0.8754], ["O", 0.0457, 0.3862, 0.7981], ["Ga", 0.1736, 0.0073, 0.9468], ["Ga", 0.6696, 0.5039, 0.9469], ["O", 0.5834, 0.423, 0.9121], ["O", 0.4672, 0.6094, 0.8978], ["Ga", 0.4996, 0.8379, 0.9481], ["O", 0.2526, 0.63, 0.7669], ["O", 0.8521, 0.8544, 0.8185], ["Ga", 0.0377, 0.8248, 0.7607], ["O", 0.1504, 0.8146, 0.6301], ["Ga", 0.3246, 0.4884, 0.6563], ["O", 0.2546, 0.0899, 0.9122], ["O", 0.5089, 0.5029, 0.9651], ["O", 0.5084, 0.3831, 0.7292], ["O", 0.7352, 0.3601, 0.6906], ["O", 0.9139, 0.0393, 0.9093], ["La", 0.4678, 0.5165, 0.7799], ["Ga", 0.1075, 0.5832, 0.7938], ["O", 0.9086, 0.1876, 0.6772], ["O", 0.1521, 0.4919, 0.6727], ["O", 0.64, 0.2237, 0.8695], ["O", 0.9908, 0.6427, 0.6772], ["Ga", 0.5354, 0.498, 0.8765], ["O", 0.5685, 0.9259, 0.9138], ["O", 0.1462, 0.3273, 0.9652], ["O", 0.4849, 0.6677, 0.672], ["O", 0.9848, 0.6341, 0.7745], ["O", 0.8222, 0.6608, 0.9632], ["Ga", 0.7943, 0.5052, 0.787], ["Ga", 0.7662, 0.8226, 0.7183], ["O", 0.9108, 0.215, 0.8557], ["Ga", 0.6013, 0.9906, 0.7176], ["O", 0.0558, 0.7671, 0.8468], ["O", 0.3271, 0.1728, 0.965], ["O", 0.9971, 0.4889, 0.6295], ["Ga", 0.0953, 0.3166, 0.7655], ["Ga", 0.8006, 0.515, 0.6644], ["La", 0.518, 0.1659, 0.6641], ["O", 0.7121, 0.3492, 0.7642], ["O", 0.5536, 0.7717, 0.7881], ["Ga", 0.6501, 0.3307, 0.7272], ["O", 0.1693, 0.3455, 0.6301], ["Ga", 0.689, 0.6999, 0.8342], ["O", 0.4886, 0.9759, 0.6302], ["Ga", 0.2735, 0.8345, 0.8415], ["Ga", 0.1426, 0.6591, 0.6524], ["O", 0.1274, 0.9399, 0.7935], ["Ga", 0.8455, 0.0049, 0.9449], ["Ga", 0.0053, 0.3329, 0.6504], ["O", 0.4913, 0.5189, 0.63], ["O", 0.1945, 0.6415, 0.8277], ["La", 0.1529, 0.6126, 0.718], ["O", 0.0494, 0.1405, 0.7812], ["O", 0.2921, 0.7895, 0.6791], ["O", 0.0888, 0.1146, 0.7085], ["O", 0.1288, 0.3978, 0.9107], ["O", 0.5023, 0.0004, 0.9646], ["O", 0.6775, 0.8544, 0.964], ["O", 0.3113, 0.0291, 0.8505], ["Ga", 0.2428, 0.1253, 0.8733], ["O", 0.3609, 0.7756, 0.8696], ["O", 0.2694, 0.366, 0.749], ["Ga", 0.8329, 0.3037, 0.8804], ["O", 0.9739, 0.4921, 0.8745], ["O", 0.4318, 0.8813, 0.7395], ["O", 0.3195, 0.6654, 0.6294], ["O", 0.6159, 0.9744, 0.6776], ["O", 0.2965, 0.1177, 0.7489], ["O", 0.15, 0.8299, 0.73], ["Ga", 0.2875, 0.2409, 0.7187], ["Ga", 0.804, 0.0123, 0.6558], ["O", 0.6581, 0.3364, 0.9639], ["O", 0.0586, 0.0513, 0.856], ["O", 0.8538, 0.1633, 0.9646], ["O", 0.3308, 0.1507, 0.632], ["O", 0.7023, 0.8683, 0.8612], ["O", 0.812, 0.6638, 0.6316], ["O", 0.6913, 0.5866, 0.7986], ["O", 0.8394, 0.1716, 0.6285], ["O", 0.3553, 0.673, 0.9633], ["O", 0.6784, 0.5762, 0.6807], ["Ga", 0.8812, 0.0316, 0.8707], ["O", 0.0033, 0.9986, 0.9642], ["Ga", 0.5196, 0.5286, 0.7046], ["Ga", 0.5339, 0.7996, 0.8832], ["Ga", 0.3378, 0.9971, 0.7276], ["O", 0.7764, 0.0105, 0.7295], ["O", 0.5855, 0.6824, 0.7299], ["La", 0.5632, 0.168, 0.9206], ["La", 0.5267, 0.172, 0.8213], ["Ga", 0.6572, 0.6842, 0.6518], ["O", 0.3103, 0.0847, 0.6935], ["Ga", 0.9001, 0.5827, 0.8536], ["O", 0.9933, 0.487, 0.9639], ["O", 0.9974, 0.3365, 0.7346], ["O", 0.6702, 0.8451, 0.6298], ["O", 0.8152, 0.271, 0.9189]]}, "structure_after_r2scan": {"lattice_angstrom": [[9.228, 5.328, 0.0], [-9.228, 5.328, 0.0], [0.0, 0.0, 46.06]], "sites_fractional": [["Si", 0.998, 0.4977, 0.5935], ["Si", 0.1639, 0.8311, 0.5948], ["Si", 0.9962, 0.0016, 0.5965], ["Si", 0.1676, 0.3329, 0.5943], ["Si", 0.3306, 0.6655, 0.5936], ["Si", 0.3322, 0.1621, 0.5975], ["Si", 0.4968, 0.4998, 0.5947], ["Si", 0.6665, 0.8346, 0.5934], ["Si", 0.4959, 0.9943, 0.5949], ["Si", 0.6692, 0.3397, 0.5963], ["Si", 0.8314, 0.6667, 0.5954], ["Si", 0.8309, 0.1665, 0.5935], ["C", 0.1642, 0.665, 0.5807], ["C", 0.3313, 0.9973, 0.5816], ["C", 0.1663, 0.1652, 0.5826], ["C", 0.3315, 0.4994, 0.5808], ["C", 0.4987, 0.831, 0.5808], ["C", 0.4986, 0.3327, 0.5827], ["C", 0.6653, 0.6665, 0.5813], ["C", 0.8317, 0.0005, 0.5808], ["C", 0.6631, 0.1673, 0.5823], ["C", 0.834, 0.5022, 0.5813], ["C", 0.9978, 0.8348, 0.5823], ["C", 0.9996, 0.3321, 0.5808], ["Si", 0.1661, 0.6665, 0.54], ["Si", 0.3329, 0.9998, 0.5407], ["Si", 0.1667, 0.1659, 0.541], ["Si", 0.333, 0.4996, 0.54], ["Si", 0.4997, 0.8329, 0.54], ["Si", 0.4995, 0.3327, 0.5411], ["Si", 0.6665, 0.6665, 0.5403], ["Si", 0.8334, 1.0, 0.5401], ["Si", 0.6654, 0.1669, 0.5408], ["Si", 0.8332, 0.5005, 0.5403], ["Si", 0.9996, 0.8339, 0.5409], ["Si", 0.0001, 0.3331, 0.54], ["C", 0.1667, 0.5, 0.5268], ["C", 0.3333, 0.8333, 0.5268], ["C", 0.1667, 1.0, 0.5268], ["C", 0.3333, 0.3333, 0.5268], ["C", 0.5, 0.6667, 0.5268], ["C", 0.5, 0.1667, 0.5268], ["C", 0.6667, 0.5, 0.5268], ["C", 0.8333, 0.8333, 0.5268], ["C", 0.6667, 1.0, 0.5268], ["C", 0.8333, 0.3333, 0.5268], ["C", 0.0, 0.6667, 0.5268], ["C", 0.0, 0.1667, 0.5268], ["Si", 0.1667, 0.5, 0.4856], ["Si", 0.3333, 0.8333, 0.4856], ["Si", 0.1667, 1.0, 0.4856], ["Si", 0.3333, 0.3333, 0.4856], ["Si", 0.5, 0.6667, 0.4856], ["Si", 0.5, 0.1667, 0.4856], ["Si", 0.6667, 0.5, 0.4856], ["Si", 0.8333, 0.8333, 0.4856], ["Si", 0.6667, 1.0, 0.4856], ["Si", 0.8333, 0.3333, 0.4856], ["Si", 0.0, 0.6667, 0.4856], ["Si", 0.0, 0.1667, 0.4856], ["C", 0.1667, 0.6667, 0.4719], ["C", 0.3333, 0.0, 0.4719], ["C", 0.1667, 0.1667, 0.4719], ["C", 0.3333, 0.5, 0.4719], ["C", 0.5, 0.8333, 0.4719], ["C", 0.5, 0.3333, 0.4719], ["C", 0.6667, 0.6667, 0.4719], ["C", 0.8333, 0.0, 0.4719], ["C", 0.6667, 0.1667, 0.4719], ["C", 0.8333, 0.5, 0.4719], ["C", 0.0, 0.8333, 0.4719], ["C", 0.0, 0.3333, 0.4719], ["Si", 0.1667, 0.6667, 0.431], ["Si", 0.3333, 0.0, 0.431], ["Si", 0.1667, 0.1667, 0.431], ["Si", 0.3333, 0.5, 0.431], ["Si", 0.5, 0.8333, 0.431], ["Si", 0.5, 0.3333, 0.431], ["Si", 0.6667, 0.6667, 0.431], ["Si", 0.8333, 0.0, 0.431], ["Si", 0.6667, 0.1667, 0.431], ["Si", 0.8333, 0.5, 0.431], ["Si", 0.0, 0.8333, 0.431], ["Si", 0.0, 0.3333, 0.431], ["C", 1.0, 0.5, 0.4174], ["C", 0.1667, 0.8333, 0.4174], ["C", 0.0, 0.0, 0.4174], ["C", 0.1667, 0.3333, 0.4174], ["C", 0.3333, 0.6667, 0.4174], ["C", 0.3333, 0.1667, 0.4174], ["C", 0.5, 0.5, 0.4174], ["C", 0.6667, 0.8333, 0.4174], ["C", 0.5, 1.0, 0.4174], ["C", 0.6667, 0.3333, 0.4174], ["C", 0.8333, 0.6667, 0.4174], ["C", 0.8333, 0.1667, 0.4174], ["Si", 1.0, 0.5, 0.3763], ["Si", 0.1667, 0.8333, 0.3763], ["Si", 0.0, 0.0, 0.3763], ["Si", 0.1667, 0.3333, 0.3763], ["Si", 0.3333, 0.6667, 0.3763], ["Si", 0.3333, 0.1667, 0.3763], ["Si", 0.5, 0.5, 0.3763], ["Si", 0.6667, 0.8333, 0.3763], ["Si", 0.5, 1.0, 0.3763], ["Si", 0.6667, 0.3333, 0.3763], ["Si", 0.8333, 0.6667, 0.3763], ["Si", 0.8333, 0.1667, 0.3763], ["C", 0.1667, 0.6667, 0.3626], ["C", 0.3333, 0.0, 0.3626], ["C", 0.1667, 0.1667, 0.3626], ["C", 0.3333, 0.5, 0.3626], ["C", 0.5, 0.8333, 0.3626], ["C", 0.5, 0.3333, 0.3626], ["C", 0.6667, 0.6667, 0.3626], ["C", 0.8333, 0.0, 0.3626], ["C", 0.6667, 0.1667, 0.3626], ["C", 0.8333, 0.5, 0.3626], ["C", 0.0, 0.8333, 0.3626], ["C", 0.0, 0.3333, 0.3626], ["H", 0.1667, 0.6667, 0.3394], ["H", 0.3333, 0.0, 0.3394], ["H", 0.1667, 0.1667, 0.3394], ["H", 0.3333, 0.5, 0.3394], ["H", 0.5, 0.8333, 0.3394], ["H", 0.5, 0.3333, 0.3394], ["H", 0.6667, 0.6667, 0.3394], ["H", 0.8333, 0.0, 0.3394], ["H", 0.6667, 0.1667, 0.3394], ["H", 0.8333, 0.5, 0.3394], ["H", 0.0, 0.8333, 0.3394], ["H", 0.0, 0.3333, 0.3394], ["Si", 0.9999, 0.4981, 0.9988], ["Si", 0.1683, 0.8342, 0.9988], ["Si", 0.003, 0.9992, 0.0012], ["Si", 0.1632, 0.332, 0.0005], ["Si", 0.3355, 0.6662, 0.9991], ["Si", 0.3347, 0.1693, 0.001], ["Si", 0.5012, 0.5006, 0.0007], ["Si", 0.6703, 0.8352, 0.0011], ["Si", 0.5006, 0.0019, 0.0004], ["Si", 0.6677, 0.3333, 0.9999], ["Si", 0.8337, 0.6656, 0.9989], ["Si", 0.8382, 0.1671, 0.0006], ["C", 0.1682, 0.667, 0.0121], ["C", 0.3344, 0.0011, 0.0136], ["C", 0.1669, 0.1668, 0.0142], ["C", 0.3332, 0.4992, 0.0132], ["C", 0.5018, 0.8343, 0.0134], ["C", 0.5018, 0.3342, 0.014], ["C", 0.6682, 0.6679, 0.0135], ["C", 0.8363, 0.9999, 0.014], ["C", 0.6694, 0.1672, 0.0129], ["C", 0.8343, 0.5002, 0.0131], ["C", 0.0005, 0.8315, 0.0132], ["C", 0.9997, 0.3337, 0.0144], ["Si", 0.1668, 0.6667, 0.0538], ["Si", 0.3333, 1.0, 0.0545], ["Si", 0.1665, 0.1667, 0.0549], ["Si", 0.3331, 0.4998, 0.0544], ["Si", 0.5, 0.8332, 0.0546], ["Si", 0.5003, 0.3334, 0.0548], ["Si", 0.667, 0.6668, 0.0546], ["Si", 0.834, 0.9999, 0.055], ["Si", 0.6673, 0.1672, 0.0544], ["Si", 0.8336, 0.5001, 0.0542], ["Si", 0.9999, 0.8324, 0.0544], ["Si", 0.9997, 0.3336, 0.0548], ["C", 0.1667, 0.5, 0.0682], ["C", 0.3333, 0.8333, 0.0682], ["C", 0.1667, 1.0, 0.0682], ["C", 0.3333, 0.3333, 0.0682], ["C", 0.5, 0.6667, 0.0682], ["C", 0.5, 0.1667, 0.0682], ["C", 0.6667, 0.5, 0.0682], ["C", 0.8333, 0.8333, 0.0682], ["C", 0.6667, 1.0, 0.0682], ["C", 0.8333, 0.3333, 0.0682], ["C", 0.0, 0.6667, 0.0682], ["C", 0.0, 0.1667, 0.0682], ["Si", 0.1667, 0.5, 0.1093], ["Si", 0.3333, 0.8333, 0.1093], ["Si", 0.1667, 1.0, 0.1093], ["Si", 0.3333, 0.3333, 0.1093], ["Si", 0.5, 0.6667, 0.1093], ["Si", 0.5, 0.1667, 0.1093], ["Si", 0.6667, 0.5, 0.1093], ["Si", 0.8333, 0.8333, 0.1093], ["Si", 0.6667, 1.0, 0.1093], ["Si", 0.8333, 0.3333, 0.1093], ["Si", 0.0, 0.6667, 0.1093], ["Si", 0.0, 0.1667, 0.1093], ["C", 0.1667, 0.6667, 0.123], ["C", 0.3333, 0.0, 0.123], ["C", 0.1667, 0.1667, 0.123], ["C", 0.3333, 0.5, 0.123], ["C", 0.5, 0.8333, 0.123], ["C", 0.5, 0.3333, 0.123], ["C", 0.6667, 0.6667, 0.123], ["C", 0.8333, 0.0, 0.123], ["C", 0.6667, 0.1667, 0.123], ["C", 0.8333, 0.5, 0.123], ["C", 0.0, 0.8333, 0.123], ["C", 0.0, 0.3333, 0.123], ["Si", 0.1667, 0.6667, 0.164], ["Si", 0.3333, 0.0, 0.164], ["Si", 0.1667, 0.1667, 0.164], ["Si", 0.3333, 0.5, 0.164], ["Si", 0.5, 0.8333, 0.164], ["Si", 0.5, 0.3333, 0.164], ["Si", 0.6667, 0.6667, 0.164], ["Si", 0.8333, 0.0, 0.164], ["Si", 0.6667, 0.1667, 0.164], ["Si", 0.8333, 0.5, 0.164], ["Si", 0.0, 0.8333, 0.164], ["Si", 0.0, 0.3333, 0.164], ["C", 1.0, 0.5, 0.1775], ["C", 0.1667, 0.8333, 0.1775], ["C", 0.0, 0.0, 0.1775], ["C", 0.1667, 0.3333, 0.1775], ["C", 0.3333, 0.6667, 0.1775], ["C", 0.3333, 0.1667, 0.1775], ["C", 0.5, 0.5, 0.1775], ["C", 0.6667, 0.8333, 0.1775], ["C", 0.5, 1.0, 0.1775], ["C", 0.6667, 0.3333, 0.1775], ["C", 0.8333, 0.6667, 0.1775], ["C", 0.8333, 0.1667, 0.1775], ["Si", 1.0, 0.5, 0.2187], ["Si", 0.1667, 0.8333, 0.2187], ["Si", 0.0, 0.0, 0.2187], ["Si", 0.1667, 0.3333, 0.2187], ["Si", 0.3333, 0.6667, 0.2187], ["Si", 0.3333, 0.1667, 0.2187], ["Si", 0.5, 0.5, 0.2187], ["Si", 0.6667, 0.8333, 0.2187], ["Si", 0.5, 1.0, 0.2187], ["Si", 0.6667, 0.3333, 0.2187], ["Si", 0.8333, 0.6667, 0.2187], ["Si", 0.8333, 0.1667, 0.2187], ["C", 0.1667, 0.6667, 0.2324], ["C", 0.3333, 0.0, 0.2324], ["C", 0.1667, 0.1667, 0.2324], ["C", 0.3333, 0.5, 0.2324], ["C", 0.5, 0.8333, 0.2324], ["C", 0.5, 0.3333, 0.2324], ["C", 0.6667, 0.6667, 0.2324], ["C", 0.8333, 0.0, 0.2324], ["C", 0.6667, 0.1667, 0.2324], ["C", 0.8333, 0.5, 0.2324], ["C", 0.0, 0.8333, 0.2324], ["C", 0.0, 0.3333, 0.2324], ["H", 0.1667, 0.6667, 0.2556], ["H", 0.3333, 0.0, 0.2556], ["H", 0.1667, 0.1667, 0.2556], ["H", 0.3333, 0.5, 0.2556], ["H", 0.5, 0.8333, 0.2556], ["H", 0.5, 0.3333, 0.2556], ["H", 0.6667, 0.6667, 0.2556], ["H", 0.8333, 0.0, 0.2556], ["H", 0.6667, 0.1667, 0.2556], ["H", 0.8333, 0.5, 0.2556], ["H", 0.0, 0.8333, 0.2556], ["H", 0.0, 0.3333, 0.2556], ["Ga", 0.2396, 0.1421, 0.7831], ["O", 0.3501, 0.3894, 0.689], ["O", 0.6861, 0.3597, 0.6318], ["Ga", 0.4649, 0.8204, 0.6576], ["Ga", 0.9994, 0.3494, 0.9408], ["Ga", 0.0459, 0.9049, 0.8294], ["La", 0.2321, 0.5056, 0.8671], ["O", 0.3967, 0.9134, 0.8069], ["O", 0.5662, 0.1315, 0.718], ["O", 0.8937, 0.8295, 0.7486], ["La", 0.3224, 0.3632, 0.9296], ["O", 0.7344, 0.1243, 0.8035], ["O", 0.3961, 0.2665, 0.8045], ["O", 0.747, 0.5912, 0.8625], ["La", 0.1023, 0.9402, 0.6704], ["O", 0.1704, 0.8484, 0.9635], ["O", 0.8437, 0.4313, 0.8214], ["La", 0.7996, 0.961, 0.7832], ["O", 0.8297, 0.8654, 0.6795], ["O", 0.5054, 0.5666, 0.8402], ["Ga", 0.9745, 0.1708, 0.7138], ["Ga", 0.4242, 0.808, 0.7785], ["O", 0.9804, 0.0035, 0.632], ["Ga", 0.8882, 0.2776, 0.8192], ["O", 0.3466, 0.3205, 0.8754], ["O", 0.056, 0.3838, 0.7977], ["Ga", 0.175, 0.0039, 0.947], ["Ga", 0.6713, 0.5015, 0.947], ["O", 0.5862, 0.4175, 0.9123], ["O", 0.4719, 0.602, 0.8975], ["Ga", 0.5018, 0.8367, 0.9485], ["O", 0.2663, 0.6279, 0.7663], ["O", 0.8612, 0.8537, 0.8195], ["Ga", 0.0532, 0.8265, 0.7608], ["O", 0.1544, 0.8146, 0.6301], ["Ga", 0.3279, 0.4863, 0.6567], ["O", 0.2593, 0.0874, 0.9128], ["O", 0.5095, 0.4999, 0.965], ["O", 0.5212, 0.3771, 0.7273], ["O", 0.7552, 0.363, 0.6889], ["O", 0.917, 0.0352, 0.9095], ["La", 0.4828, 0.5149, 0.7818], ["Ga", 0.1223, 0.5814, 0.7934], ["O", 0.927, 0.1827, 0.6769], ["O", 0.1557, 0.4923, 0.6728], ["O", 0.6489, 0.2182, 0.8698], ["O", 0.0007, 0.6505, 0.6772], ["Ga", 0.5414, 0.4909, 0.8764], ["O", 0.5743, 0.9223, 0.9141], ["O", 0.1495, 0.3274, 0.9653], ["O", 0.4903, 0.666, 0.6722], ["O", 0.0018, 0.6371, 0.7752], ["O", 0.8221, 0.6589, 0.9634], ["Ga", 0.81, 0.5046, 0.7862], ["Ga", 0.7798, 0.8194, 0.7181], ["O", 0.9182, 0.2074, 0.8554], ["Ga", 0.6167, 0.9898, 0.7169], ["O", 0.0636, 0.7587, 0.8455], ["O", 0.3254, 0.1705, 0.9653], ["O", 0.9993, 0.4898, 0.6299], ["Ga", 0.1084, 0.3132, 0.7657], ["Ga", 0.8128, 0.5196, 0.6632], ["La", 0.5315, 0.167, 0.6634], ["O", 0.7411, 0.359, 0.7611], ["O", 0.5661, 0.77, 0.7887], ["Ga", 0.6684, 0.3322, 0.7252], ["O", 0.1719, 0.345, 0.6305], ["Ga", 0.7008, 0.6968, 0.8352], ["O", 0.4931, 0.9756, 0.6303], ["Ga", 0.2814, 0.8268, 0.8417], ["Ga", 0.1511, 0.6616, 0.6523], ["O", 0.1392, 0.9408, 0.7938], ["Ga", 0.847, 0.003, 0.945], ["Ga", 0.0078, 0.3327, 0.6505], ["O", 0.4924, 0.5153, 0.6303], ["O", 0.2084, 0.6354, 0.8275], ["La", 0.1604, 0.6127, 0.7176], ["O", 0.06, 0.1375, 0.7821], ["O", 0.3024, 0.791, 0.6792], ["O", 0.1041, 0.1106, 0.7103], ["O", 0.134, 0.3933, 0.9109], ["O", 0.5028, 0.9988, 0.9646], ["O", 0.6788, 0.8538, 0.9643], ["O", 0.3201, 0.0211, 0.8518], ["Ga", 0.2503, 0.1189, 0.8736], ["O", 0.3664, 0.7687, 0.8704], ["O", 0.2859, 0.3545, 0.7522], ["Ga", 0.8424, 0.2969, 0.8802], ["O", 0.9821, 0.4851, 0.8736], ["O", 0.4498, 0.8847, 0.7399], ["O", 0.3231, 0.6659, 0.6297], ["O", 0.6281, 0.9733, 0.6771], ["O", 0.317, 0.1167, 0.7498], ["O", 0.1664, 0.8313, 0.7305], ["Ga", 0.3043, 0.2378, 0.7191], ["Ga", 0.8159, 0.0091, 0.6552], ["O", 0.659, 0.3338, 0.964], ["O", 0.0656, 0.0418, 0.857], ["O", 0.8559, 0.161, 0.9648], ["O", 0.3336, 0.1474, 0.6324], ["O", 0.7082, 0.8593, 0.8624], ["O", 0.8144, 0.6602, 0.6313], ["O", 0.7072, 0.5841, 0.7991], ["O", 0.8409, 0.1712, 0.6292], ["O", 0.3557, 0.6732, 0.9635], ["O", 0.683, 0.5709, 0.68], ["Ga", 0.888, 0.0237, 0.8707], ["O", 0.0045, 0.9972, 0.9643], ["Ga", 0.5282, 0.5268, 0.7046], ["Ga", 0.5397, 0.7938, 0.884], ["Ga", 0.3553, 0.9974, 0.7275], ["O", 0.791, 0.009, 0.7292], ["O", 0.5994, 0.6795, 0.7301], ["La", 0.5726, 0.167, 0.9209], ["La", 0.5354, 0.1634, 0.8224], ["Ga", 0.6594, 0.6785, 0.6513], ["O", 0.3262, 0.0869, 0.6938], ["Ga", 0.9074, 0.5752, 0.8529], ["O", 0.9955, 0.4856, 0.9639], ["O", 0.0187, 0.3361, 0.7339], ["O", 0.6726, 0.8413, 0.6301], ["O", 0.824, 0.2708, 0.9189]]}, "definitions": "The barrier for holes is the channel's valence edge less the insulator's, and that for electrons is the insulator's conduction edge less the channel's. By our own rule, the glass's valence edge passes over one filled level for every 20 anions, which in oxides usually puts it 0.2 to 0.7 eV under the highest, and with nitrogen can put it further. Its conduction edge passes over up to as many empty levels that are spread over fewer than ten atoms.", "run_times": ["r²SCAN and HSE06 on the channel's crystal (8 atoms): 8 s on 16 vCPUs (Intel Xeon).", "melt, quench and vibrations of the glass with PET-MAD, 6 runs (115 atoms): 2,805 to 3,115 s each on 4 vCPUs (AMD EPYC).", "r²SCAN relaxation of the glass in the DFT code, 6 runs (115 atoms): 160 to 260 s each on 16 vCPUs (AMD EPYC, Intel Xeon).", "levels of the glass in the DFT code, once with HSE06 and twice with dielectric-dependent PBE0, 6 runs (115 atoms): 448 to 508 s each on 16 vCPUs (AMD EPYC).", "melt and quench of the insulator on the channel with PET-MAD, 10 runs (290 atoms): 1,436 to 1,788 s each on 16 vCPUs (AMD EPYC).", "r²SCAN relaxation of the stack in the DFT code, 10 runs (386 atoms): 267 to 905 s each on 16 vCPUs (AMD EPYC, Intel Xeon)."]}